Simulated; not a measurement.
{"material": "amorphous SiO₂/largely crystalline HfO₂ with an oxide layer of 75% B and 25% Li", "family": "dipole layers between amorphous silica and largely crystalline hafnia", "design": {"dopant": "Li", "codopant": "B", "share": 75}, "added_cations_1e14_per_cm2": {"B": 5.44, "Li": 1.81}, "method": "Learned potentials made this structure. NEP89 quenched the two films, and PET-MAD relaxed them, and then, with every mass set to 25 u, melted the middle of the stack at 5000 K, held it at 3200 K for 4.5 ps, cooled it to 1400 K in 9 ps and then to 100 K, and relaxed it. r²SCAN at 500 eV (PAW, Γ point, dipole correction) then relaxed it for up to 12 steps, towards 0.12 eV/Å. Atoms tagged 0 stayed where the potentials put them, and those tagged 2 moved as one body. The undoped stacks' and crystalline oxides' values were calculated beforehand in the DFT code, with the same PAW files. A threshold shift is the vacuum step of a blank, which is the same stack with a layer of HfO₂, less this stack's.", "check_against_measurements": "This method missed its check: for six elements, differences between mean shifts were 0.32 V off, where 0.25 was allowed and predicting no change gives 0.44. That supports a large change's direction, and not its size. The other quantities are unchecked. No measured shift was compared for B. No measured shift was compared for Li.", "limits": "There is no silicon channel, gate metal or fixed charge, and the layer was put at the interface by hand. The potentials have no explicit long-range electrostatics. PET-MAD's energies favour large dipoles more than r²SCAN's do, so it probably exaggerates differences between layers. The slab's free faces can set its gap. The melt's height is fixed by an assumed volume for each oxide, which the added thickness mostly repeats.", "note": "This is one small glass. Its step scatters from glass to glass by 0.6 to 1.2 V, depending on the layer, so only the mean of many is a prediction. A state's shares are as the DFT code divides it among the atoms, and another division would give other shares.", "zero_of_the_shifts": "The blank only adds HfO₂ to HfO₂, which should shift nothing, yet its vacuum step lies 0.26 ± 0.05 V from that of the stack with no layer, for an unknown cause. So the zero of these shifts is unsure by about that much, and those from the blank were mostly more negative than the measured ones.", "threshold_shift_of_all_cells_V": {"mean": -0.619, "standard_error": 0.096, "cells": 128, "mean_from_the_stack_with_no_layer": -0.355}, "r2SCAN": {"vacuum_step_hafnia_less_silica_eV": -1.887, "slab_gap_eV": 4.026, "highest_filled_state_shares": {"O": 0.89, "Si": 0.0, "Hf": 0.0, "B": 0.1, "Li": 0.0}, "lowest_empty_state_shares": {"O": 0.4, "Si": 0.0, "Hf": 0.6, "B": 0.0, "Li": 0.0}, "threshold_shift_V": 0.065, "largest_force_left_eV_per_angstrom": 0.081, "dopants": {"B": {"effective_coordination_number": 2.8, "oxygen_bond_angstrom": 1.349, "share_of_its_oxygens_on_Si": 0.13, "share_of_its_oxygens_on_Hf": 0.67}, "Li": {"effective_coordination_number": 2.66, "oxygen_bond_angstrom": 1.984, "share_of_its_oxygens_on_Si": 0.17, "share_of_its_oxygens_on_Hf": 0.83}}, "Si_O_Si_bridges": 44, "oxygens_on_one_Si": 8, "O_O_bonds": 0}, "structure_from_the_learned_potentials": {"cell_angstrom": [10.5, 10.5, 28.0], "elements": "O O Si O O O O O O Si Si Si Si O O Si O Si O O O Si Si O O Si O O Si O O O O Si O Si Si O O Si O O O O O O O O Si O O O Si O O O O Si Si Si Si O Si Si O O O O O Si O O Hf O O Hf O Hf Hf O O O Hf Hf O O Hf O Hf O Hf O O O Hf O Hf O O O O O Hf O O O O O O O O O O O O O O O O Hf O O Hf Hf O O O Hf O O Hf Hf O O O Hf O O Hf Hf O Hf Hf Hf B B O B O O Li O O B O B O O Li O O B", "tags": "110010010100100011101110111010101001111001101001011001010110000100111010212121212121211122222212111112212222111211112111111211222211222212212122111111111111111111", "positions_angstrom": [[10.471, 5.662, 15.497], [4.329, 8.588, 9.679], [0.344, 5.976, 6.017], [9.718, 9.804, 5.206], [2.929, 2.18, 8.188], [4.152, 6.838, 7.704], [7.251, 0.693, 5.09], [1.853, 6.6, 10.565], [0.529, 8.757, 7.324], [6.876, 9.026, 10.805], [0.458, 9.596, 8.696], [3.5, 6.407, 6.277], [4.556, 4.568, 15.426], [6.832, 5.11, 6.567], [0.654, 3.058, 7.749], [5.507, 4.121, 6.436], [6.862, 10.13, 9.621], [9.475, 8.326, 11.016], [7.859, 5.448, 9.023], [6.113, 8.684, 7.71], [4.358, 2.568, 10.256], [3.933, 3.258, 8.869], [7.658, 6.126, 10.482], [4.323, 5.068, 5.82], [0.36, 8.398, 11.845], [1.726, 8.187, 10.999], [3.344, 5.676, 15.2], [5.189, 3.599, 7.944], [1.382, 2.005, 8.682], [5.562, 2.706, 5.564], [5.757, 4.804, 14.336], [8.28, 10.356, 7.293], [8.239, 9.138, 11.682], [6.818, 10.139, 7.976], [4.544, 0.043, 5.174], [3.857, 2.935, 11.738], [8.033, 2.866, 14.836], [5.614, 8.941, 11.846], [9.672, 9.01, 9.544], [5.759, 1.071, 5.727], [3.595, 9.379, 7.324], [4.366, 6.435, 11.154], [5.217, 3.264, 12.475], [9.48, 6.137, 6.947], [0.908, 3.845, 13.719], [8.721, 3.647, 7.297], [3.735, 7.748, 5.315], [1.675, 9.144, 9.691], [0.486, 8.895, 5.69], [1.248, 2.262, 10.243], [9.096, 6.724, 11.005], [1.92, 6.02, 6.495], [4.563, 8.34, 8.128], [7.013, 5.224, 11.744], [1.916, 9.595, 5.245], [3.249, 4.718, 9.238], [0.292, 7.362, 5.121], [4.395, 8.081, 11.207], [6.413, 4.199, 12.909], [8.717, 0.44, 5.822], [3.476, 9.358, 5.696], [0.119, 4.393, 5.538], [10.071, 3.192, 6.532], [3.084, 5.536, 10.629], [9.642, 1.796, 5.82], [0.574, 0.648, 8.32], [3.01, 8.541, 11.911], [2.907, 1.909, 12.49], [7.62, 3.17, 13.282], [8.234, 5.179, 7.434], [6.816, 7.489, 10.202], [5.866, 0.78, 7.323], [6.709, 5.939, 21.383], [10.272, 3.212, 19.051], [4.96, 7.053, 21.092], [4.84, 4.053, 18.834], [6.708, 4.566, 22.856], [3.086, 1.64, 17.232], [1.462, 3.276, 22.484], [3.563, 3.243, 15.564], [3.211, 4.567, 22.854], [6.748, 0.424, 19.186], [8.46, 8.526, 22.479], [1.02, 2.516, 12.192], [1.463, 9.781, 20.897], [2.005, 9.769, 14.876], [8.561, 4.501, 18.768], [10.199, 0.504, 19.282], [3.209, 5.939, 21.381], [3.21, 9.816, 22.855], [10.21, 0.693, 21.379], [10.21, 4.569, 22.856], [3.21, 2.126, 22.91], [6.71, 7.376, 22.908], [3.535, 6.842, 17.228], [1.462, 4.53, 20.9], [0.188, 7.026, 17.356], [1.262, 0.508, 17.249], [6.787, 2.276, 15.638], [1.246, 3.028, 16.862], [6.804, 3.384, 19.006], [8.458, 4.531, 20.901], [8.46, 3.275, 22.483], [0.443, 8.24, 15.851], [10.21, 2.127, 22.908], [3.209, 7.375, 22.906], [4.96, 1.804, 21.093], [10.21, 7.378, 22.907], [10.431, 1.095, 12.967], [10.298, 5.774, 19.203], [5.102, 7.55, 18.241], [8.458, 9.78, 20.895], [7.35, 8.089, 18.444], [10.102, 8.562, 18.512], [10.16, 10.183, 14.86], [3.134, 0.314, 19.061], [8.46, 7.055, 21.092], [3.319, 5.581, 19.215], [3.589, 8.297, 15.925], [10.154, 1.753, 17.595], [4.963, 2.236, 17.728], [8.526, 0.489, 17.292], [1.42, 9.72, 18.799], [6.71, 0.69, 21.383], [8.585, 3.077, 17.313], [3.01, 3.06, 18.87], [10.209, 9.819, 22.849], [1.461, 8.526, 22.48], [4.96, 9.777, 20.898], [1.462, 1.807, 21.093], [8.416, 9.674, 18.814], [1.49, 4.341, 18.842], [4.961, 4.528, 20.898], [6.711, 2.126, 22.909], [6.711, 9.817, 22.854], [4.961, 8.523, 22.482], [1.729, 5.59, 17.225], [8.46, 1.806, 21.092], [3.21, 0.69, 21.384], [1.71, 4.4, 15.388], [1.46, 7.056, 21.091], [6.919, 1.848, 17.626], [10.209, 5.941, 21.384], [4.961, 3.274, 22.481], [9.232, 5.255, 15.884], [3.154, 9.547, 15.63], [3.79, 0.142, 16.155], [6.361, 7.18, 18.595], [9.801, 3.674, 11.555], [8.823, 5.791, 17.093], [9.715, 4.688, 13.175], [2.05, 7.939, 18.137], [6.666, 5.917, 19.159], [8.911, 3.05, 10.839], [9.352, 1.882, 14.958], [0.73, 9.375, 15.169], [4.954, 5.014, 16.98], [8.535, 4.426, 15.086], [4.911, 9.769, 19.009], [2.892, 4.315, 11.709], [8.077, 2.45, 10.173], [9.99, 0.86, 14.211]]}, "structure_after_r2SCAN": {"cell_angstrom": [10.5, 10.5, 28.0], "elements": "O O Si O O O O O O Si Si Si Si O O Si O Si O O O Si Si O O Si O O Si O O O O Si O Si Si O O Si O O O O O O O O Si O O O Si O O O O Si Si Si Si O Si Si O O O O O Si O O Hf O O Hf O Hf Hf O O O Hf Hf O O Hf O Hf O Hf O O O Hf O Hf O O O O O Hf O O O O O O O O O O O O O O O O Hf O O Hf Hf O O O Hf O O Hf Hf O O O Hf O O Hf Hf O Hf Hf Hf B B O B O O Li O O B O B O O Li O O B", "tags": "110010010100100011101110111010101001111001101001011001010110000100111010212121212121211122222212111112212222111211112111111211222211222212212122111111111111111111", "positions_angstrom": [[11.023, 6.274, 15.413], [4.334, 8.654, 9.667], [0.344, 5.976, 6.017], [9.718, 9.804, 5.206], [2.95, 2.183, 8.315], [4.152, 6.838, 7.704], [7.251, 0.693, 5.09], [1.923, 6.58, 10.679], [0.529, 8.757, 7.324], [6.918, 9.128, 10.806], [0.458, 9.596, 8.696], [3.5, 6.407, 6.277], [5.044, 5.155, 15.399], [6.832, 5.11, 6.567], [0.654, 3.058, 7.749], [5.507, 4.121, 6.436], [6.879, 10.225, 9.617], [9.505, 8.418, 11.021], [7.858, 5.542, 8.974], [6.113, 8.684, 7.71], [4.604, 2.673, 10.296], [3.983, 3.271, 8.929], [7.72, 6.258, 10.4], [4.323, 5.068, 5.82], [0.39, 8.444, 11.858], [1.752, 8.19, 11.014], [3.86, 6.264, 15.109], [5.189, 3.599, 7.944], [1.37, 2.019, 8.727], [5.562, 2.706, 5.564], [6.152, 5.215, 14.221], [8.28, 10.356, 7.293], [8.272, 9.217, 11.705], [6.818, 10.139, 7.976], [4.544, 0.043, 5.174], [4.229, 3.016, 11.817], [8.552, 3.524, 14.862], [5.648, 9.042, 11.831], [9.661, 9.11, 9.557], [5.759, 1.071, 5.727], [3.595, 9.379, 7.324], [4.469, 6.545, 11.131], [5.589, 3.338, 12.58], [9.48, 6.137, 6.947], [1.419, 4.237, 13.772], [8.721, 3.647, 7.297], [3.735, 7.748, 5.315], [1.67, 9.083, 9.67], [0.486, 8.895, 5.69], [1.288, 2.303, 10.298], [9.16, 6.821, 10.938], [1.92, 6.02, 6.495], [4.563, 8.34, 8.128], [7.074, 5.384, 11.621], [1.916, 9.595, 5.245], [3.287, 4.728, 9.294], [0.292, 7.362, 5.121], [4.429, 8.188, 11.202], [6.725, 4.423, 12.88], [8.717, 0.44, 5.822], [3.476, 9.358, 5.696], [0.119, 4.393, 5.538], [10.071, 3.192, 6.532], [3.221, 5.595, 10.658], [9.642, 1.796, 5.82], [0.574, 0.648, 8.32], [3.032, 8.603, 11.91], [3.224, 2.018, 12.532], [8.083, 3.638, 13.307], [8.234, 5.179, 7.434], [6.887, 7.625, 10.148], [5.866, 0.78, 7.323], [7.345, 6.676, 21.374], [10.875, 3.939, 19.058], [5.596, 7.79, 21.083], [5.444, 4.786, 18.823], [7.343, 5.303, 22.846], [3.704, 2.344, 17.214], [2.097, 4.013, 22.474], [4.077, 3.836, 15.608], [3.847, 5.304, 22.845], [7.368, 1.141, 19.211], [9.096, 9.263, 22.47], [1.413, 2.854, 12.213], [2.098, 10.518, 20.888], [2.59, 10.491, 14.915], [9.17, 5.229, 18.755], [10.826, 1.217, 19.28], [3.844, 6.676, 21.372], [3.845, 10.553, 22.846], [10.846, 1.43, 21.37], [10.846, 5.306, 22.847], [3.846, 2.863, 22.901], [7.346, 8.113, 22.899], [4.126, 7.541, 17.149], [2.097, 5.267, 20.89], [0.782, 7.723, 17.323], [1.891, 1.238, 17.273], [7.322, 2.969, 15.708], [1.804, 3.748, 16.884], [7.412, 4.124, 19.024], [9.094, 5.268, 20.891], [9.096, 4.012, 22.474], [1.074, 8.843, 15.766], [10.846, 2.865, 22.898], [3.845, 8.112, 22.897], [5.596, 2.541, 21.084], [10.846, 8.116, 22.898], [10.706, 1.58, 13.054], [10.91, 6.511, 19.183], [5.714, 8.221, 18.144], [9.094, 10.517, 20.886], [7.939, 8.826, 18.456], [10.725, 9.294, 18.438], [10.752, 10.89, 15.092], [3.766, 1.021, 19.078], [9.095, 7.792, 21.083], [3.928, 6.306, 19.193], [4.204, 8.959, 15.812], [10.755, 2.469, 17.593], [5.568, 2.945, 17.775], [9.117, 1.214, 17.326], [2.056, 10.438, 18.796], [7.345, 1.427, 21.374], [9.185, 3.808, 17.319], [3.613, 3.788, 18.857], [10.845, 10.556, 22.84], [2.097, 9.263, 22.47], [5.595, 10.514, 20.889], [2.097, 2.544, 21.083], [9.043, 10.383, 18.817], [2.1, 5.063, 18.821], [5.597, 5.265, 20.888], [7.346, 2.863, 22.9], [7.346, 10.554, 22.845], [5.596, 9.26, 22.472], [2.312, 6.298, 17.185], [9.095, 2.544, 21.082], [3.845, 1.427, 21.374], [2.206, 5.022, 15.343], [2.095, 7.793, 21.082], [7.524, 2.572, 17.682], [10.845, 6.678, 21.374], [5.597, 4.012, 22.472], [9.777, 5.915, 15.823], [3.769, 10.231, 15.614], [4.406, 0.8, 16.192], [6.964, 7.891, 18.555], [10.342, 4.181, 11.592], [9.413, 6.477, 17.038], [10.325, 5.26, 13.137], [2.672, 8.668, 18.076], [7.275, 6.641, 19.136], [9.434, 3.547, 10.905], [9.879, 2.56, 15.07], [1.337, 10.052, 15.217], [5.498, 5.678, 16.912], [9.032, 5.099, 15.035], [5.556, 10.54, 19.005], [3.212, 4.382, 11.775], [8.554, 2.962, 10.291], [10.446, 1.483, 14.36]]}, "run_times": ["melt and quench of 2 cells with the learned potential PET-MAD, 64 runs (162 atoms): 2,270 to 5,914 s each on 4 vCPUs (AMD EPYC, Intel Xeon).", "r²SCAN relaxation, 128 runs (162 atoms): 100 to 643 s each on 16 vCPUs (AMD EPYC, Intel Xeon).", "HSE06 single point, 4 runs (162 atoms): 391 to 588 s each on 16 vCPUs (AMD EPYC)."]}